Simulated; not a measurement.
{"formula": "Li8TaNb7O24", "space_group": "R3", "property": "point defect", "of": {"defect": "O vacancy", "site": ["O", "9b", 0.0225, 0.6721, 0.2174]}, "method": {"name": "r²SCAN supercell at one k-point, searched from several starting structures in PBEsol, relaxed in VASP, given its energies by single points in our DFT code, corrected for its size, and set against HSE06's band edges, with VASP's changes of energy in a larger supercell of 160 atoms", "program": "VASP 6.6.1 for the supercells' structures, with our DFT code for their energies, our DFT code for the band edges and the permittivity, and pydefect 0.10.1 for the correction", "known_error": "Seven anion vacancies' levels were 0.6 eV from measured ones on average; formation energies were 0.5 eV off for Schottky and Frenkel pairs, nearly all in halides, and a like calculation of neutral oxygen vacancies was 0.8 eV off; those tests had no larger supercell. All those tests but the oxygen vacancies' had VASP's energies for the supercells, and not our DFT code's. The cells weren't relaxed again in our DFT code, which would usually change the energies only slightly. A capture's relaxation and emission peak are more sensitive to that."}, "notes": ["But for a few atoms, the crystal's cell is nearly 4 copies of a smaller one. The smaller cell's bands and phonon branches are folded into this one's zone, so a gap may be direct, or a state or mode lie at Γ, only by that folding.", "The remaining notes are on the crystal's structure and ground state.", "In a wide-gap oxide of Ti, V, Nb, Ta, Mo or W, the gap in r²SCAN is typically 0 to 15% below the measured edge of absorption, by our tests."], "caution": "Some of these results are doubtful; see the notes after them.", "values": {"host_band_gap_eV": 5.04, "stable_charges": [2, 1, 0], "further_charges_may_be_stable": true, "transition_levels": [{"charges": "+2/+1", "above_valence_band_eV": 4.16, "below_conduction_band_eV": 0.88}, {"charges": "+1/0", "above_valence_band_eV": null, "below_conduction_band_eV": null}], "formation_energy_with_fermi_level_at_valence_band_top_eV": {"+2": -5.75, "+1": -1.59, "0": null}, "formation_energy_with_fermi_level_in_mid_gap_eV": -0.71, "growth_for_these_energies": {"favours_the_defect": "most", "chemical_potentials_from_elements_at_0_K_eV": {"O": -3.55}, "in_equilibrium_with": ["solid LiTaO₃ from the Materials Project", "solid LiNbO₂ from the Materials Project"]}, "opposite_growth": {"chemical_potentials_from_elements_at_0_K_eV": {"O": -1.1}, "in_equilibrium_with": ["O₂ gas at 1000 K and 1 bar"], "adds_to_formation_energy_eV": 2.45}, "unpaired_electrons": {"+2": 0, "+1": 1}, "capture_of_a_carrier": {"charge_before": 1, "captures": "hole", "zero_phonon_line_eV": 4.16, "relaxation_energy_eV": null, "mean_phonon_energy_meV": null, "huang_rhys_factor": null, "classical_barrier_to_nonradiative_capture_eV": null, "emission_peak_if_radiative_eV": null, "emission_width_at_300_K_eV": null}}, "structure": {"cell": {"a": 10.274, "c": 13.874}, "sites": [["Li", "3a", 0, 0, 0], ["Li", "3a", 0, 0, 0.4978], ["Li", "9b", 0.0001, 0.4999, 0.4984], ["Li", "9b", 0.1666, 0.8326, 0.3323], ["Ta", "3a", 0, 0, 0.7836], ["Nb", "3a", 0, 0, 0.2802], ["Nb", "9b", 0.0021, 0.5017, 0.281], ["Nb", "9b", 0.1666, 0.8334, 0.1135], ["O", "9b", 0.0222, 0.1717, 0.2171], ["O", "9b", 0.022, 0.3508, 0.7168], ["O", "9b", 0.0225, 0.6721, 0.2174], ["O", "9b", 0.0237, 0.8515, 0.7173], ["O", "9b", 0.1494, 0.4777, 0.217], ["O", "9b", 0.1497, 0.6719, 0.7173], ["O", "9b", 0.1616, 0.0185, 0.8834], ["O", "9b", 0.1615, 0.1445, 0.3839]], "relaxed_in": "r²SCAN", "starting_structure": "an ordered model of a disordered alloy, made by putting other elements into a structure from the Materials Project or the Crystallography Open Database and relaxing it with the learned potential PET-OMat"}, "ground_state": {"method": "r²SCAN", "program": "our DFT code", "energy_above_hull_meV_per_atom": 0, "magnetic_order": "none"}, "notes_on_the_results": {"notes": ["Charges from +2 to 0 were calculated, in a supercell of 80 atoms whose images lie 10.3 Å apart. There, at one mean-value k-point, away from Γ, VASP relaxed 18 defect structures with PBEsol, and then, with r²SCAN, the best at each charge that the defect held. A relaxation stops, often at its first step in the second functional, once it is predicted to gain under 4 meV more in the first or 8 meV in the second, and that gain is counted. One that runs out of steps may have up to 50 meV left. The size correction (after Kumagai and Oba) uses a static permittivity of 25 to 40 by axis. Each of three sites of O had its own search through the charges. The numbers here are for the site O3, on which the defect costs least in r²SCAN, to within 0.1 eV, in mid-gap. Of the eight sites that O has, only three were calculated.", "Aligned by the mean electrostatic potential, HSE06's valence-band top lies 0.72 eV below r²SCAN's, and its conduction-band bottom 0.37 eV above r²SCAN's, whose gap is 3.95 eV with the supercell's settings. These values leave out spin–orbit coupling, which narrows the ground state's gap by 0.05 eV. Unless it is said below, a deep level stays put while those edges move, so its depth changes by that edge's shift.", "The formation energies and levels are from single points in our DFT code with r²SCAN, at the same k-point, on the structures that VASP relaxed: the perfect cell's and the defect's at charges of +2, +1 and 0, and also as the trapped electron distorts it. The elements' energies are our DFT code's too, as the chemical potentials are. The structures, the spins, the orbitals that decide which states count, the band masses, the changes in the larger supercell and the relaxation that follows a capture are VASP's. So are r²SCAN's own gap and band edges above, and the energy by which the perfect crystal traps a carrier, which therefore compares only roughly with the energies here. Any other structure's energy is VASP's, plus the two codes' difference at the nearest of those charges.", "With r²SCAN, VASP also relaxed the states that are stable or nearly so in a larger supercell, of 160 atoms whose images lie 12.7 Å apart, and corrected them likewise. That changed their energies by +0.06 eV at +2, −0.03 eV at +1, +0.01 eV at +1 with the electron trapped and +0.08 eV at 0. The results include those changes, while the structures, the relaxation that follows a capture and any other state's energy are the first cell's. Counting from the valence-band top, the first cell alone gave (+2/+1) at 4.21 eV; (+1/0) not settled.", "The level (+1/0) isn't given: a further electron may well be held like the one before it, but this method can't show how deeply. It isn't known whether the defect can turn negative.", "At a charge of +2, its 2 nearest Nb (at first 1.88 to 2.14 Å away) move by 0.2 to 0.5 Å outwards, and its 2 nearest Li (at first 2.05 to 2.24 Å away) move about 0.25 Å outwards. At a charge of +1, with one unpaired electron and 60% of the atoms' spin on two Nb, its 2 nearest Nb (at first 1.88 to 2.14 Å away) move by 0.1 to 0.4 Å outwards, and its 2 nearest Li (at first 2.05 to 2.24 Å away) move about 0.2 Å outwards.", "At a charge of +1 the defect can capture a hole from the valence-band top, which frees 4.16 eV. The energy that the atoms then give to phonons is too sensitive to the small forces that were left on the initial structure, so it isn't given, and nor is what follows from it. Any error in HSE06's gap passes into these energies. The hole is taken from its band's edge, though by this method it first traps itself in this crystal, by 0.76 eV, which would lower the zero-phonon line by as much.", "The levels on the other sites are only for information, and are from r²SCAN's energies in the first supercell, counted from HSE06's valence-band top. On O6 it costs 0.03 eV more in mid-gap, and has (+2/+1) at 4.22 eV; (+1/0) not settled. On O7 it costs 0.13 eV more in mid-gap, and has (+2/+1) at 4.20 eV; (+1/0) at 4.51 eV. Another site is within 0.1 eV of the cheapest somewhere in the gap, and its donor and acceptor levels may differ from the reported site's by over 0.25 eV, so the real crystal may have both sites' levels. So a lower state on another site may have been missed.", "These further numbers aren't settled. By r²SCAN's own states, at +2, +1 and 0, (+1/0) lies 0.11 eV inside the conduction band. A carrier in a wide orbital is counted from its band edge there, and moves with it from r²SCAN to HSE06. The energy of so spread an electron depends on the cell. At its one k-point, the perfect crystal's lowest empty level lies 0.00 eV above the conduction-band bottom.", "These numbers aren't settled, and are only for information. With the Fermi level at the valence-band top, the formation energy came out at 3.43 eV or less at a charge of 0. A bound isn't a run's energy, but that of the next charge with a weakly bound carrier added.", "O₂ is taken as no richer than at 1000 K and 1 bar, and all else is at 0 K. With the Fermi level less than 2.88 eV above the valence-band top its energy is below zero, so it would form until it had pushed the Fermi level back.", "An element's sites are numbered in the order in which the structure lists them. In such a compound of Nb and Ta, HSE06's gap may be too wide as well as too narrow, and the levels' depths err with it. The edges' error also passes into the formation energies of charged states, and of those with a shallow or localised carrier."]}, "run_times": {"this_property": ["Our DFT code, HSE06 single point with band energies (40 atoms, 3×3×3 k-mesh, bands at 6 k-points): 4.4 min on 16 vCPUs (AMD EPYC).", "Our DFT code, r²SCAN single point with band energies (40 atoms, 54 k-points, bands at 4 k-points): 17 s on 16 vCPUs (AMD EPYC).", "Our DFT code, r²SCAN single point with band energies (40 atoms, 54 k-points, bands at 12 k-points): 92 s on 4 vCPUs (Intel Xeon).", "Our DFT code, r²SCAN DFPT Γ-point phonons, permittivity and Born charges with their ground state (40 atoms, 3×3×3 k-mesh, further k-points of its own for the field's response): 2.0 min on 16 vCPUs (AMD EPYC).", "pydefect, finite-size charge corrections, 35 runs: 2 to 6 s each on 4 vCPUs, summing to 98 s.", "Our DFT code, r²SCAN single point, 5 runs (1 k-point): from 16 s (80 atoms) to 99 s (79 atoms, spin-polarised, charged cell) on 4 vCPUs (Intel Xeon), summing to 3.1 min.", "Its runs, timed or not, include those on the perfect crystal, and any on an element, but not those behind its hull of competing phases."]}}